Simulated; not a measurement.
{"formula": "SbS2", "space_group": "C2/m", "property": "electric field gradients and quadrupole couplings", "method": {"name": "r²SCAN+rVV10", "program": "dft", "known_error": "In our tests on 74 crystals, 83 quadrupole couplings of various elements lay typically 10% from the measured ones, and within 25% four times in five, though small ones can be far off."}, "notes": ["The gradients are for atoms at rest. Vzz is the tensor's principal value of largest size. A coupling is the size of eQVzz/h, for the isotope's tabulated quadrupole moment Q (Stone, IAEA, INDC(NDS)-0833, 2021). A site's number counts its element's sites in the structure's order.", "Spin–orbit coupling is left out, which can move the gradients at and beside Sb. In our tests it moved some heavy elements' by next to nothing, and Bi's in Bi₂Se₃ by over half.", "The remaining notes are on the crystal's structure and ground state.", "The gap in r²SCAN+rVV10 is typically 20 to 30% too narrow, by our tests."], "structure": {"cell": {"a": 15.302, "b": 3.91, "c": 11.586, "beta": 124.03}, "sites": [["Sb", "4i", 0.1174, 0, 0.4148], ["Sb", "4i", 0.1868, 0, 0.0783], ["S", "4i", 0.168, 0, 0.8527], ["S", "4i", 0.2874, 0, 0.6442], ["S", "4i", 0.4187, 0, 0.4486], ["S", "4i", 0.4686, 0, 0.0597]], "relaxed_in": "r²SCAN+rVV10", "starting_structure": "a calculated one from the Open Quantum Materials Database"}, "values": {"sites": {"Sb1": {"Vzz_1e21_V_per_m2": -21.2, "asymmetry": 0.12, "Vzz_axis": "towards a neighbouring S", "isotope": "121Sb", "quadrupole_coupling_size_MHz": 278, "highest_NQR_line_MHz": 83.3}, "Sb2": {"Vzz_1e21_V_per_m2": -21.4, "asymmetry": 0.13, "Vzz_axis": "along c (towards a neighbouring S)", "isotope": "121Sb", "quadrupole_coupling_size_MHz": 281, "highest_NQR_line_MHz": 84.1}, "S1": {"Vzz_1e21_V_per_m2": 7.52, "asymmetry": 0.34, "isotope": "33S", "quadrupole_coupling_size_MHz": 12.6, "highest_NQR_line_MHz": 6.43}, "S2": {"Vzz_1e21_V_per_m2": 8.24, "asymmetry": 0.25, "isotope": "33S", "quadrupole_coupling_size_MHz": 13.8, "highest_NQR_line_MHz": 6.99}, "S3": {"Vzz_1e21_V_per_m2": 20.4, "asymmetry": 0.12, "isotope": "33S", "quadrupole_coupling_size_MHz": 34.2, "highest_NQR_line_MHz": 17.1}, "S4": {"Vzz_1e21_V_per_m2": 20.8, "asymmetry": 0.01, "isotope": "33S", "quadrupole_coupling_size_MHz": 34.9, "highest_NQR_line_MHz": 17.5}}}, "ground_state": {"method": "r²SCAN+rVV10", "program": "dft", "energy_above_hull_meV_per_atom": 7, "magnetic_order": "none"}, "notes_on_the_results": {"notes": ["By Löwdin's projections, Sb1's p orbital along the axis of Vzz holds 0.89 electrons, and the two across it 0.74 each on average; Sb2's p orbital along the axis of Vzz holds 0.88 electrons, and the two across it 0.74 each on average. These counts move charge from anions to cations, so they compare only between sites with like neighbours, and to about 0.03 electron. In our tests an imbalance of under 0.2 electron followed the gradient poorly."]}, "run_times": {"this_property": ["r²SCAN+rVV10 single point with electric field gradients (12 atoms, 144 k-points): 7 s on 16 vCPUs (AMD EPYC).", "r²SCAN+rVV10 single point (12 atoms, 144 k-points): 9 s on 16 vCPUs (AMD EPYC).", "Together these used 4.3 vCPU-minutes."]}}